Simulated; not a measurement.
{"formula": "CdCl2", "space_group": "R-3m", "property": "the phonon spectrum, its stability, and the vibrational entropy and zero-point energy", "method": {"name": "harmonic phonons, starting from the crystal as relaxed in r²SCAN+rVV10", "program": "dft", "settings": {"functional": "PBEsol"}, "run_in": "PBEsol", "as_run": ["The crystal was first relaxed again in that method, from 24.67 to 26.33 Å³ per atom (with c 7% longer than in r²SCAN+rVV10). That method has no dispersion forces, so the low modes that move whole layers, chains or molecules are unsure.", "The LO–TO splitting is from Born charges and ε∞ found by perturbation theory with PBEsol."], "by_quantity": ["standard entropy: PBEsol, harmonic, at 298 K, on the crystal relaxed again in that; relaxed again to a c axis 7% longer than its ground state's", "heat capacity: PBEsol, harmonic, at constant volume, at 298 K, on the crystal relaxed again in that; relaxed again to a c axis 7% longer than its ground state's", "highest phonon at Γ without LO–TO splitting: PBEsol, harmonic, on the crystal relaxed again in that; relaxed again to a c axis 7% longer than its ground state's"], "in_general": "Force constants come from frozen waves, after relaxing the crystal again if the functional is another, and the LO–TO splitting from Born charges. Anharmonicity is left out, so a structure that heat keeps stable can have imaginary modes. Soft modes depend strongly on the cell, and therefore on the functional. Nine in ten simple crystals' entropies lie within 6% of measured ones (76 tests; CRC Handbook; Robie and Hemingway, 1995). The DFT code gives the forces and Born charges. Our own scripts find the force constants and frequencies at the calculated wavevectors. phonopy interpolates between them, and the scripts sum over its modes."}, "notes": ["Dispersion: every mode's frequency in cm⁻¹ along three lines from Γ, in the reciprocal axes of the conventional cell, up to the wave that doubles the primitive cell. A point with * is interpolated. At ζ = 0 the modes have the field of a long wave along that line."], "caution": "Some of these results are doubtful; see the notes after them.", "values": {"has_no_imaginary_phonon_by_PBEsol": "True (relaxed again to a c axis 7% longer than its ground state's)", "lowest_optical_phonon_at_Γ_(negative_if_imaginary)_by_PBEsol_in_cm⁻¹": "125 (relaxed again to a c axis 7% longer than its ground state's)", "highest_phonon_at_Γ_without_the_LO_shift_by_PBEsol_in_cm⁻¹": "217 (relaxed again to a c axis 7% longer than its ground state's)", "lowest_phonon_among_the_waves_that_double_the_cell_(negative_if_imaginary)_by_PBEsol_in_cm⁻¹": "10 (relaxed again to a c axis 7% longer than its ground state's)", "most_imaginary_phonon_(negative_or_0_if_there_is_none)_by_PBEsol_in_cm⁻¹": "0 (relaxed again to a c axis 7% longer than its ground state's)", "top_of_the_phonon_spectrum_by_PBEsol_in_cm⁻¹": "232 (relaxed again to a c axis 7% longer than its ground state's)", "mean_phonon_frequency_by_PBEsol_in_cm⁻¹": "142 (relaxed again to a c axis 7% longer than its ground state's)", "ratio_of_the_lowest_phonon_gap's_upper_edge_to_its_lower_(1_if_there_is_no_gap)_by_PBEsol": "1.06 (relaxed again to a c axis 7% longer than its ground state's)", "zero-point_energy_by_PBEsol_in_meV_per_atom": "26.4 (relaxed again to a c axis 7% longer than its ground state's)", "vibrational_entropy_at_298_K_by_PBEsol_in_J/(K·mol_of_atoms)": "39.2 (relaxed again to a c axis 7% longer than its ground state's)", "harmonic_heat_capacity_at_298_K_by_PBEsol_in_J/(K·mol_of_atoms)": "23.8 (relaxed again to a c axis 7% longer than its ground state's)"}, "structure": {"cell": {"a": 3.833, "c": 17.451}, "sites": [["Cd", "3a", 0, 0, 0], ["Cl", "6c", 0, 0, 0.2511]], "relaxed_in": "r²SCAN+rVV10", "starting_structure": "a measured one from the Crystallography Open Database"}, "notes_on_the_results": {"notes": ["Harmonic phonons with PBEsol, by frozen waves at 8 distinct wavevectors, interpolated by phonopy from a superlattice that is at least 15 Å across. The crystal was first relaxed again in that method, from 24.67 to 26.33 Å³ per atom (with c 7% longer than in r²SCAN+rVV10). That method has no dispersion forces, so the low modes that move whole layers, chains or molecules are unsure. The LO–TO splitting is from Born charges and ε∞ found by perturbation theory with PBEsol.", "Structure in PBEsol: {\"group\": \"R-3m\", \"cell\": {\"a\": 3.82, \"c\": 18.751}, \"sites\": [[\"Cd\", \"3a\", 0, 0, 0], [\"Cl\", \"6c\", 0, 0, 0.2573]]} Neighbours: Cd has 6 Cl at 2.63 Å [CdCl₆ octahedron, angles 87 to 93°]. Cl has 3 Cd at 2.63 Å. The shortest Cd–Cd distance is 3.82 Å.", "Stability: no mode is imaginary at the wavevectors that were calculated, and the interpolation finds none between them, though it can miss a weak instability to a uniform strain.", "At Γ the optical modes are at 125 (×2), 152 (×2), 209 and 217 cm⁻¹. That is without the field of a longitudinal wave, with which the highest is 231 cm⁻¹. The whole spectrum's top is 232 cm⁻¹.", "On the zone's boundary, where a wave doubles the cell, the lowest mode at each point is 10 cm⁻¹ at q = (0, 0, 3/2), 45 cm⁻¹ at q = (0, 1/2, 1) and 45 cm⁻¹ at q = (1/2, 0, 1/2). The softest has 62% of its kinetic energy on Cd and 38% on Cl, and moves the atoms mostly perpendicular to c. Here q is in the reciprocal axes of the conventional cell.", "Branches, with each element's share of their kinetic energy: 3 from 0 to 108 cm⁻¹ (73% Cd, 27% Cl); 6 from 115 to 232 cm⁻¹ (87% Cl, 13% Cd). The gap between them is 7 cm⁻¹ wide, and the frequency of its upper edge is 1.06 times that of its lower edge.", "The mean frequency is 142 cm⁻¹. By element it is 96 for Cd and 165 for Cl. At 298 K the root-mean-square displacement along one axis, averaged over all directions, is 0.196 Å for Cd and 0.191 Å for Cl. No displacement here counts as a value, and each may be far off, since they rest on a mode that is too near zero beside the calculation's noise.", "The zero-point energy is 26.4 meV per atom, and the vibrational free energy, with it, is −40 meV per atom at 298 K, −192 at 600 K and −454 at 1000 K. At 298 K the entropy is 39.2 and the heat capacity at constant volume 23.8 J/(K·mol of atoms), which is 95% of 3R. These leave out anharmonicity and thermal expansion.", "Along (ζ, 0, 0), ζ = 0: 0 (×3), 125 (×2), 152, 209, 217, 226; ζ = 3/8*: 41, 60, 101, 117, 169, 180, 188, 219, 227; ζ = 3/4: 27, 46, 78, 119, 167, 171, 195, 214, 216; ζ = 9/8*: 16, 25, 46, 121, 138, 160, 182, 215, 223; ζ = 3/2: 45, 64, 108, 115, 160, 185, 191, 222, 227.", "Along (ζ, ζ, 0), ζ = 0: as above; ζ = 1/6*: 31, 59, 83, 142, 142, 176, 199, 216, 222; ζ = 1/4: 43, 81, 96, 142, 152, 177, 211, 214, 219; ζ = 1/3*: 46, 94, 94, 148, 151, 179, 213, 217, 217; ζ = 1/2: 45, 64, 108, 115, 160, 185, 191, 222, 227.", "Along (0, 0, ζ), ζ = 0: 0 (×3), 125 (×2), 152 (×2), 217, 231; ζ = 3/8*: 3 (×2), 6, 125 (×2), 152 (×2), 217, 231; ζ = 3/4*: 6 (×2), 12, 125 (×2), 152 (×2), 216, 231; ζ = 9/8*: 8 (×2), 15, 125 (×2), 152 (×2), 216, 232; ζ = 3/2: 10 (×2), 16, 125 (×2), 152 (×2), 215, 232.", "In PBEsol the crystal relaxed again to a c axis 7% longer than its ground state's. So a difference from a value for the ground state's structure may be partly the structure's."], "on_the_method": {"caveats": ["Harmonic phonons with PBEsol, by frozen waves at 8 distinct wavevectors, interpolated by phonopy from a superlattice that is at least 15 Å across. The crystal was first relaxed again in that method, from 24.67 to 26.33 Å³ per atom (with c 7% longer than in r²SCAN+rVV10). That method has no dispersion forces, so the low modes that move whole layers, chains or molecules are unsure.", "In PBEsol the crystal relaxed again to a c axis 7% longer than its ground state's. So a difference from a value for the ground state's structure may be partly the structure's."]}}, "run_times": {"this_calculation": ["PBEsol single point, 28 runs: from 1 s (3 atoms, 196 k-points) to 13 s (12 atoms, 64 k-points) on 4 vCPUs (AMD EPYC), summing to 3.5 min.", "PBEsol relaxation, 3 runs (3 atoms): from 1 s (108 k-points, 2 steps) to 8 s (196 k-points, 12 steps) on 4 vCPUs (AMD EPYC), summing to 14 s.", "PBEsol single point with band energies, 2 runs (3 atoms, 108 k-points): 1 s (bands at 11 k-points) and 2 s (bands at 99 k-points) on 4 vCPUs (AMD EPYC).", "PBEsol DFPT permittivity and Born charges with their ground state (3 atoms, 108 k-points, 144-point k-mesh for the field's response in a reduced basis): 17 s on 4 vCPUs (AMD EPYC).", "phonopy, phonon spectrum and thermal properties from given force constants (3 atoms): 2 s on 4 vCPUs (Intel Xeon).", "phonopy, phonon dispersion from given force constants (3 atoms): 1 s on 4 vCPUs (Intel Xeon).", "Together these used 17 vCPU-minutes."]}}